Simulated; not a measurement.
{"formula": "BaCu3Al2", "space_group": "Cmcm", "property": "Bader charges", "method": {"name": "r²SCAN, with Bader's analysis of the density", "program": "our DFT code", "known_error": "In our tests on over 100 crystals, our DFT code's and VASP's mean charges of an element differed by 0.01 e in the median, and by about 0.3 e at most, in perchlorates, where our DFT code's match a calculation with all the electrons."}, "notes": ["Sites are numbered by element in the order of the structure's list, and are given only where an element's atoms differ by 0.05 e or more.", "A Bader charge is not an oxidation state: in a salt it's usually smaller, and in an alloy it also counts how the atoms share the space.", "Our own script averages the atoms' charges, and gives any maximum of the density on a bond between two like atoms of a non-metal or metalloid to those atoms.", "Electrons between the atoms, as in an electride, count as an atom's unless the density has a maximum there."], "structure": {"cell": {"a": 10.572, "b": 8.066, "c": 5.275}, "sites": [["Ba", "4c", 0, 0.1675, 0.25], ["Cu", "4c", 0, 0.5762, 0.25], ["Cu", "8g", 0.2025, 0.7682, 0.25], ["Al", "8e", 0.3033, 0, 0]], "relaxed_in": "r²SCAN", "starting_structure": "a calculated one from the Alexandria database"}, "values": {"mean_charges_e": {"Ba": 1.2, "Cu": -1.2, "Al": 1.2}, "charges_of_unlike_sites_e": {"Cu1": -1.09, "Cu2": -1.25}, "mean_basin_volumes_Å3": {"Ba": 26.6, "Cu": 21.4, "Al": 10.8}}, "ground_state": {"method": "r²SCAN", "program": "our DFT code", "energy_above_hull_meV_per_atom": 4, "magnetic_order": "none"}, "run_times": {"this_property": ["Our DFT code, r²SCAN single point with Bader charges (12 atoms, 384 k-points): 62 s on 4 vCPUs (AMD EPYC)."]}}